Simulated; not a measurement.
{"formula": "Ir2HfGa", "space_group": "P4/mmm", "property": "plasma frequency and Fermi velocity", "method": {"name": "r²SCAN", "program": "The DFT code and BoltzTraP2 26.3.1", "known_error": "In our tests on 28 metals, its plasma frequencies missed the measured ones by 13% in the median and were mostly too high, most of all in the magnets Fe and FeSn, at 1.7 and 2.6 times the measured."}, "notes": ["BoltzTraP2 interpolated the bands from 294 irreducible k-points. The sums over the Fermi surface are at 300 K, without spin–orbit coupling. The plasma frequency is Drude's, unscreened. All electrons are taken to have one mean free path λ, which isn't calculated. Correlations that make electrons heavier are left out."], "caution": "The crystal's structure or ground state is in some doubt; see the notes after the results.", "structure": {"cell": {"a": 4.184, "c": 3.563}, "sites": [["Ir", "2e", 0, 0.5, 0.5], ["Hf", "1a", 0, 0, 0], ["Ga", "1c", 0.5, 0.5, 0]], "relaxed_in": "r²SCAN", "starting_structure": "a calculated one from the Open Quantum Materials Database"}, "values": {"plasma_frequency_eV": 5.01, "rms_fermi_velocity_1e5_m_per_s": 6.72, "resistivity_times_mean_free_path_1e-16_ohm_m2": 14.0, "lowest_plasma_frequency_eV": 2.76, "highest_plasma_frequency_eV": 7.76, "resistivity_times_mean_free_path_along_best_axis_1e-16_ohm_m2": 6.3, "resistivity_times_mean_free_path_along_worst_axis_1e-16_ohm_m2": 36.3}, "ground_state": {"method": "r²SCAN", "program": "dft", "energy_above_hull_meV_per_atom": 63, "magnetic_order": "none"}, "notes_on_the_results": {"notes": ["The plasma frequency is 2.76 eV in the ab plane and 7.76 along c, with a root mean square of 5.01. On their own k-mesh, these sums have 0.33 states per eV and atom at the Fermi level.", "The resistivity times λ is 36.3 × 10⁻¹⁶ Ω m² in the ab plane and 6.30 along c, with a harmonic mean of 14.0.", "The remaining notes are on the crystal's structure and ground state.", "The crystal lies 63 meV per atom above another structure of this formula, one from OQMD in space group I4/mmm."]}, "run_times": {"this_property": ["r²SCAN single point with band energies, 3 runs (4 atoms, 686 k-points): from 26 s (bands at 120 k-points) to 38 s (bands at 294 k-points) on 4 vCPUs (Intel Xeon), summing to 94 s.", "BoltzTraP2, band interpolation and Boltzmann transport, 2 runs (4 atoms, 4 bands): 6 s (294 irreducible k-points) and 7 s (120 irreducible k-points) on 4 vCPUs (Intel Xeon).", "Together these used 7.1 vCPU-minutes."]}}